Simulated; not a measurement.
{"formula": "ZnInCrSe4", "space_group": "Imma", "property": "effective masses", "method": {"name": "r²SCAN without spin–orbit coupling or phonons, as the bare bands' conductivity masses, averaged over each edge's carriers at 300 K", "program": "The DFT code and BoltzTraP2 26.3.1", "known_error": "We have no test on magnets, whose masses depend strongly on the functional."}, "notes": ["A carrier's mass is the harmonic mean over directions.", "The distance to the next band is the least at one k-point, among the states within 0.1 eV of the edge.", "Spin–orbit coupling on its heavy atoms can change the masses markedly.", "The moments are held in their order, which a real crystal may have lost at 300 K. Another order, even of nearly the same energy, can halve or double a heavy mass.", "The remaining notes are on the crystal's structure and ground state.", "r²SCAN can choose the wrong magnetic order, or give one to a crystal that really has none."], "caution": "The crystal's structure or ground state is in some doubt; see the notes after the results.", "values": {"electron_mass_mₑ": 0.92, "electron_masses_by_direction_mₑ": {"along b": 0.55, "along a": 0.96, "along c": 2.4}, "electron_density_of_states_mass_mₑ": 1.5, "effective_density_of_conduction_states_at_300_K_per_cm3": 4.8e+19, "distance_to_the_next_conduction_band_of_its_spin_eV": 0.0, "hole_mass_mₑ": 1.0, "hole_masses_by_direction_mₑ": {"along b": 0.39, "along a": 4.8, "along c": 6.1}, "hole_density_of_states_mass_mₑ": 2.6, "effective_density_of_valence_states_at_300_K_per_cm3": 1e+20, "distance_to_the_next_valence_band_of_its_spin_eV": 0.0}, "structure": {"cell": {"a": 7.636, "b": 7.681, "c": 10.932}, "sites": [["Zn", "4e", 0, 0.25, 0.6231], ["In", "4a", 0, 0, 0], ["Cr", "4c", 0.25, 0.25, 0.25], ["Se", "8h", 0, 0.0223, 0.2505], ["Se", "8i", 0.2474, 0.25, 0.0161]], "relaxed_in": "r²SCAN", "starting_structure": "a calculated one from the Alexandria database"}, "ground_state": {"method": "r²SCAN", "program": "dft", "energy_above_hull_meV_per_atom": 43, "magnetic_order": "antiferromagnetic"}, "notes_on_the_results": {"notes": ["The magnetic cell is twice as large as the crystal's primitive cell. That folds the bands, so the next band can be the same one, brought from another wavevector.", "The remaining notes are on the crystal's structure and ground state.", "Without a U, the gap in r²SCAN of a compound with moments on an open d shell can be several times too narrow."]}, "run_times": {"this_property": ["r²SCAN single point with band energies, 7 runs (28 atoms, 64 k-points, spin-polarised): from 23 s (bands at 1 k-point) to 5.3 min (bands at 320 k-points) on 16 vCPUs (AMD EPYC), summing to 17 min.", "BoltzTraP2, band interpolation and Boltzmann transport (28 atoms, 26 bands, 576 irreducible k-points): 18 s on 4 vCPUs (AMD EPYC).", "Together these used 4.6 vCPU-hours."]}}